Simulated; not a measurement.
{"formula": "CuP4O11", "space_group": "P-1", "property": "refractive index and optical absorption", "method": {"name": "r²SCAN by independent particles, moved to HSE06's gap, without excitons, local fields, phonons or spin–orbit coupling", "program": "dft", "known_error": "We have no test on magnets, and in our tests on 54 other crystals with direct gaps over 1.2 eV, it missed the refractive index measured below the gap by 3% on average."}, "notes": ["The onsets share the error of HSE06's gap. In our tests on nine magnetic oxides of copper, HSE06's gap was always wider than the measured one, by 1.4 eV on average.", "Coordinates of k are in the reciprocal axes of the conventional cell.", "The remaining notes are on the crystal's structure and ground state.", "r²SCAN can choose the wrong magnetic order, or give one to a crystal that really has none."], "caution": "Some of these results are doubtful; see the notes after them.", "values": {"refractive_index_at_long_wavelengths": 1.56, "electronic_permittivity": 2.44, "refractive_index_at_589_nm": 1.57, "refractive_index_at_589_nm_by_polarisation": {"at 29° from b": 1.56, "at 26° from a": 1.57, "at 47° from c": 1.59}, "birefringence_at_long_wavelengths": 0.031, "birefringence_at_589_nm": 0.035, "abbe_number": 82, "onset_of_direct_absorption_at_1_per_μm_eV": 5.55, "onset_above_band_gap_eV": 0.84, "onset_of_direct_absorption_at_10_per_μm_eV": 5.64, "direct_absorption_at_589_nm_per_μm": 0, "efficiency_of_an_ideal_solar_cell_0.5_μm_thick_by_direct_absorption_percent": 0.0}, "structure": {"cell": {"a": 9.212, "b": 9.274, "c": 10.53, "alpha": 69.52, "beta": 70.53, "gamma": 89.46}, "sites": [["Cu", "2i", 0.227, 0.2733, 0.4994], ["Cu", "2i", 0.2551, 0.7734, 0.9842], ["P", "2i", 0.0924, 0.2385, 0.0953], ["P", "2i", 0.0937, 0.4528, 0.2514], ["P", "2i", 0.0944, 0.9019, 0.2367], ["P", "2i", 0.2381, 0.5845, 0.6125], ["P", "2i", 0.2554, 0.9195, 0.4371], ["P", "2i", 0.4103, 0.0937, 0.7143], ["P", "2i", 0.4189, 0.2364, 0.9296], ["P", "2i", 0.4503, 0.5808, 0.777], ["O", "2i", 0.0407, 0.7231, 0.9487], ["O", "2i", 0.0559, 0.198, 0.6879], ["O", "2i", 0.0731, 0.0797, 0.2224], ["O", "2i", 0.0788, 0.3522, 0.401], ["O", "2i", 0.0818, 0.5258, 0.7477], ["O", "2i", 0.1538, 0.3566, 0.1462], ["O", "2i", 0.1746, 0.0373, 0.4837], ["O", "2i", 0.1909, 0.6046, 0.1761], ["O", "2i", 0.1934, 0.9114, 0.0897], ["O", "2i", 0.1972, 0.8589, 0.3393], ["O", "2i", 0.2377, 0.24, 0.9611], ["O", "2i", 0.2549, 0.5307, 0.4948], ["O", "2i", 0.2485, 0.7674, 0.5705], ["O", "2i", 0.2924, 0.9581, 0.808], ["O", "2i", 0.3355, 0.6305, 0.8848], ["O", "2i", 0.3658, 0.536, 0.681], ["O", "2i", 0.3793, 0.2203, 0.5969], ["O", "2i", 0.3992, 0.323, 0.3154], ["O", "2i", 0.433, 0.9722, 0.3543], ["O", "2i", 0.4642, 0.1543, 0.0534], ["O", "2i", 0.4708, 0.1743, 0.8036], ["O", "2i", 0.4884, 0.4109, 0.8576]], "relaxed_in": "r²SCAN", "starting_structure": "a measured one from the Crystallography Open Database"}, "ground_state": {"method": "r²SCAN", "program": "dft", "energy_above_hull_meV_per_atom": 0, "magnetic_order": "ferromagnetic", "kind_of_order_is_decided_in_this_method": false}, "notes_on_the_results": {"notes": ["Every transition is moved up by 3.24 eV, which makes the least direct gap 4.72 eV, as in HSE06. That is also its band gap, to within 0.02 eV.", "The transition across r²SCAN's least direct gap, at the zone-boundary point k = (0.5, −0.5, 0), is forbidden or nearly so: its Kane energy 2|p|²/m is under 0.01 eV. No transition at that point up to 3.0 eV higher has a mean Kane energy of 1 eV.", "Direct absorption that is under 1 per μm, but can still matter in a thick piece, begins at the least direct gap of 4.72 eV.", "Some polarisation reaches 1 per μm at 4.76 eV, but from 4.94 to 5.54 eV none does, and only at 6.53 eV do they all. The first polarisation lies at 47° from c and the last at 11° from a, 83° apart. In between, the strongest absorption falls back to 0.00 per μm, at 5.12 eV.", "Up to 12 eV, the mean ε₂, smoothed, has peaks of 0.29 at 5.7 eV and 0.75 at 6.7 eV.", "The shift exceeds the gap that it corrects, so the strength of the absorption near the edge is uncertain. Where that absorption is strong, the index is uncertain too, even at long wavelengths. In a magnet one shift for all transitions is crude, and those within an ion's own shell, which colour many such crystals, are missing.", "A weaker band lies below the main absorption, and the onset at 1 per μm may be either's.", "The remaining notes are on the crystal's structure and ground state.", "The magnetic order is undecided, since the lowest states are too close to rank with confidence.", "Without a U, the gap in r²SCAN of a compound with moments on an open d shell can be several times too narrow."]}, "run_times": {"this_property": ["HSE06 single point with band energies (64 atoms, 12 k-points, bands at 7 k-points, spin-polarised): 2.7 min on 32 vCPUs (AMD EPYC).", "r²SCAN single point with independent-particle optics, 2 runs (64 atoms, 4×4×4 k-mesh, spin-polarised): 4.8 min (1 k-point for the optics, 79 empty bands) and 58 min (176 empty bands) on 16 vCPUs (AMD EPYC).", "Together these used 18 vCPU-hours."]}}